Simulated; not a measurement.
{"formula": "MoTe2", "space_group": "P6_3/mmc", "property": "phonon spectrum", "method": {"name": "harmonic phonons by finite displacements in r²SCAN+rVV10", "program": "The DFT code for the forces and phonopy 4.13 for the interpolation, with our own scripts for the force constants and sums", "known_error": "In our tests of r²SCAN on insulators without moments, the highest optical frequency at Γ, without any longitudinal shift, was typically 1.3% from the measured one (91 crystals) and the entropy at 298 K 1.2% (62), with nine in ten within about 6 and 4%, but one soft polar mode was 30% too low."}, "notes": ["The force constants are from frozen waves at 4 distinct wavevectors, on a superlattice that is at least 7 Å across.", "The LO–TO splitting is from Born charges and ε∞ found by perturbation theory with r²SCAN.", "The sums over the modes are given whether or not the crystal survives to each temperature, and leave out anharmonicity and thermal expansion.", "An instability between the calculated wavevectors could be missed, as could a weak one to a uniform strain.", "The Debye temperature is that of a Debye spectrum with the same mean frequency, and can lie far from the usual one, which rests on the sound waves.", "The dispersion's lines are in the reciprocal axes of the conventional cell, and run from Γ up to the wave that doubles the primitive cell. A point with * is interpolated, which is least sure for the lowest branches, and can make a real mode imaginary. At ζ = 0 the longitudinal modes have their shift for that direction. On a superlattice under 10 Å across, a low mode with * can be off by half or more, as one was in our test of HfVGe.", "The values leave out spin–orbit coupling.", "The remaining notes are on the crystal's structure and ground state.", "Without spin–orbit coupling, a narrow gap in r²SCAN+rVV10 of a compound of Sb, Te, Hg or Tl can be too wide as well as too narrow."], "caution": "Some of these results are doubtful; see the notes after them.", "values": {"has_imaginary_modes": false, "highest_frequency_cm-1": 293, "optical_frequencies_at_gamma_cm-1": [24, 24, 36, 118, 118, 120, 120, 174, 178, 238, 238, 238, 238, 289, 293], "frequencies_at_zone_boundary_cm-1": {"A": [17, 17, 17, 17, 26, 26, 119, 119, 119, 119, 176, 176, 238, 238, 238, 238, 293, 293], "M": [77, 81, 102, 104, 108, 111, 132, 134, 148, 154, 165, 166, 234, 234, 241, 241, 256, 256], "L": [79, 79, 105, 105, 107, 107, 133, 133, 152, 152, 166, 166, 234, 234, 241, 241, 256, 256]}, "dispersion_cm-1": {"(ζ, 0, 0)": {"ζ = 0": [0, 0, 0, 24, 24, 36, 118, 118, 120, 120, 174, 178, 238, 238, 238, 248, 289, 293], "ζ = 1/8*": [28, 35, 37, 45, 49, 53, 120, 122, 127, 129, 170, 173, 237, 238, 244, 248, 284, 286], "ζ = 1/4*": [53, 59, 66, 69, 87, 89, 125, 127, 141, 144, 162, 162, 236, 236, 246, 248, 272, 273], "ζ = 3/8*": [70, 75, 90, 98, 102, 107, 130, 132, 148, 153, 160, 163, 235, 235, 243, 244, 260, 261], "ζ = 1/2": [77, 81, 102, 104, 108, 111, 132, 134, 148, 154, 165, 166, 234, 234, 241, 241, 256, 256]}, "(ζ, ζ, 0)": {"ζ = 0": [0, 0, 0, 24, 24, 36, 118, 118, 120, 120, 174, 178, 238, 238, 238, 248, 289, 293], "ζ = 1/6*": [68, 72, 73, 77, 90, 93, 130, 132, 142, 147, 159, 160, 235, 235, 246, 247, 268, 269], "ζ = 1/4*": [96, 97, 99, 101, 103, 103, 141, 143, 145, 150, 155, 158, 231, 231, 244, 244, 256, 256], "ζ = 1/3*": [99, 99, 109, 109, 117, 120, 145, 145, 146, 149, 151, 151, 229, 229, 243, 243, 252, 252], "ζ = 1/2": [77, 81, 102, 104, 108, 111, 132, 134, 148, 154, 165, 166, 234, 234, 241, 241, 256, 256]}, "(0, 0, ζ)": {"ζ = 0": [0, 0, 0, 24, 24, 36, 118, 118, 120, 120, 174, 178, 238, 238, 238, 238, 292, 293], "ζ = 1/8*": [5, 5, 7, 23, 23, 36, 118, 118, 120, 120, 174, 178, 238, 238, 238, 238, 292, 293], "ζ = 1/4*": [9, 9, 14, 22, 22, 33, 119, 119, 120, 120, 175, 177, 238, 238, 238, 238, 293, 293], "ζ = 3/8*": [13, 13, 20, 20, 20, 30, 119, 119, 120, 120, 175, 177, 238, 238, 238, 238, 293, 293], "ζ = 1/2": [17, 17, 17, 17, 26, 26, 119, 119, 119, 119, 176, 176, 238, 238, 238, 238, 293, 293]}}, "density_of_states": {"bin_width_cm-1": 20, "percent_of_modes": [0, 2, 4, 7, 11, 10, 11, 16, 6, 0, 0, 11, 16, 5, 1]}, "mean_frequency_cm-1": 159, "mean_frequency_by_element_cm-1": {"Mo": 206, "Te": 136}, "debye_temperature_of_the_mean_frequency_K": 305, "widest_gap_cm-1": 51, "branch_groups": [{"branches": 12, "range_cm-1": [0, 178], "kinetic_energy_percent": {"Te": 87, "Mo": 13}}, {"branches": 6, "range_cm-1": [229, 293], "kinetic_energy_percent": {"Mo": 74, "Te": 26}}], "zero_point_energy_meV_per_atom": 29.6, "vibrational_free_energy_meV_per_atom": {"50 K": 29, "100 K": 25, "200 K": 4, "298 K": -27, "600 K": -166, "1000 K": -410}, "vibrational_entropy_J_per_K_mol_atoms": {"50 K": 4.0, "100 K": 12.4, "200 K": 25.9, "298 K": 35.1, "600 K": 52.0, "1000 K": 64.6}, "isochoric_heat_capacity_J_per_K_mol_atoms": {"50 K": 7.9, "100 K": 16.3, "200 K": 22.1, "298 K": 23.6, "600 K": 24.6, "1000 K": 24.8}, "isochoric_specific_heat_at_298_K_J_per_g_K": 0.201, "mean_on_site_force_constant_N_per_m": {"Mo": 270, "Te": 161}, "rms_displacement_along_one_axis_at_298_K_Å": {"Mo": 0.076, "Te": 0.081}, "rms_displacement_along_one_axis_at_0_K_Å": {"Mo": 0.034, "Te": 0.035}, "rms_displacement_by_axis_at_298_K_Å": {"Mo": {"c": 0.072, "perpendicular to c": 0.078}, "Te": {"c": 0.077, "perpendicular to c": 0.083}}}, "measured": ["The measured highest Raman-active phonon that isn't an LO mode is about 290 cm⁻¹, at room temperature, by Raman scattering, on thick flakes (Froehlicher et al., arXiv:1509.02823, 2015).", "A measured frequency includes anharmonicity, which a harmonic one leaves out, and a mode that the measurement doesn't see can lie higher.", "Measured: highest zone-centre phonon 290 cm⁻¹ (micro-Raman).", "Measured: standard entropy 115.27 J/(mol K), or 38.423 J/(K·mol of atoms).", "Measured: standard entropy 115.27 J/(mol K)."], "structure": {"cell": {"a": 3.542, "c": 14.18}, "sites": [["Mo", "2c", "1/3", "2/3", 0.25], ["Te", "4f", "1/3", "2/3", 0.6234]], "relaxed_in": "r²SCAN+rVV10", "starting_structure": "a measured one from the Crystallography Open Database"}, "ground_state": {"method": "r²SCAN+rVV10", "program": "dft", "energy_above_hull_meV_per_atom": 0, "magnetic_order": "none"}, "notes_on_the_results": {"notes": ["The optical frequencies at Γ are without the shift of the longitudinal modes, which takes none above the highest.", "The zone's boundary is listed only where a wave doubles the cell. The softest mode there has 73% of its kinetic energy on Te and 27% on Mo, and moves the atoms mostly perpendicular to c.", "The displacements are rough, since they rest on long waves that slide layers, chains or molecules past one another."]}, "run_times": {"this_property": ["r²SCAN+rVV10 single point (6 atoms, 576 k-points): 21 s on 4 vCPUs (Intel Xeon).", "r²SCAN+rVV10 single point, 12 runs: from 32 s (6 atoms, 576 k-points) to 2.6 min (12 atoms, 288 k-points) on 16 vCPUs, summing to 17 min.", "r²SCAN DFPT permittivity and Born charges with their ground state (6 atoms, 243 k-points, 400-point k-mesh for the field's response in a reduced basis): 2.0 min on 16 vCPUs (AMD EPYC).", "phonopy, phonon spectrum and thermal properties from given force constants (6 atoms): 2 s on 4 vCPUs (Intel Xeon).", "phonopy, phonon density of states from given force constants (6 atoms): 1 s on 4 vCPUs (Intel Xeon).", "phonopy, phonon dispersion from given force constants (6 atoms): 2 s on 4 vCPUs (Intel Xeon).", "Together these used 5.1 vCPU-hours."]}}